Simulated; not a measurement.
{"formula": "Sr2CoTaO6", "space_group": "Fm-3m", "property": "point defect", "of": {"defect": "O vacancy"}, "method": {"name": "r²SCAN supercell at one k-point, searched from several starting structures in PBEsol, corrected for its size, and set against HSE06's band edges", "program": "VASP 6.6.1, with our DFT code for the band edges and the permittivity, and pydefect 0.10.1 for the correction", "known_error": "Seven anion vacancies' levels were 0.6 eV from measured ones on average; formation energies were 0.5 eV off for Schottky and Frenkel pairs, nearly all in halides, and a like calculation of neutral oxygen vacancies was 0.8 eV off."}, "notes": ["Charges from +2 to 0 were calculated, in a supercell of 60 atoms whose images lie 9.5 Å apart. There, at one mean-value k-point, away from Γ, VASP relaxed seven defect structures with PBEsol, and then, with r²SCAN, the best at each charge that the defect held. A relaxation stops, often at its first step in the second functional, once it is predicted to gain under 4 meV more in the first or 8 meV in the second, and that gain is counted. One that runs out of steps may have up to 50 meV left. The size correction (after Kumagai and Oba) uses a static permittivity of 21.", "The remaining notes are on the crystal's structure and ground state.", "The gap in r²SCAN is typically 20 to 30% too narrow, by our tests."], "caution": "Some of these results are doubtful; see the notes after them.", "values": {"host_band_gap_eV": 3.98, "stable_charges": [2, 1, 0], "further_charges_may_be_stable": true, "transition_levels": [{"charges": "+2/+1", "above_valence_band_eV": 1.87, "below_conduction_band_eV": 2.11}, {"charges": "+1/0", "above_valence_band_eV": 3.08, "below_conduction_band_eV": 0.9}], "formation_energy_with_fermi_level_at_valence_band_top_eV": {"+2": -2.65, "+1": -0.78, "0": 2.3}, "formation_energy_with_fermi_level_in_mid_gap_eV": 1.21, "growth_for_these_energies": {"favours_the_defect": "most", "chemical_potentials_from_elements_at_0_K_eV": {"O": -2.48}, "in_equilibrium_with": ["elemental Co", "solid Sr₅Ta₄O₁₅ from the Materials Project", "solid Sr₄CoTaO₈ (structure by analogy)"]}, "opposite_growth": {"chemical_potentials_from_elements_at_0_K_eV": {"O": -1.1}, "in_equilibrium_with": ["O₂ gas at 1000 K and 1 bar"], "adds_to_formation_energy_eV": 1.38}, "unpaired_electrons": {"+2": 0, "+1": 1, "0": 0}, "capture_of_a_carrier": {"charge_before": 2, "captures": "electron", "zero_phonon_line_eV": 2.11, "relaxation_energy_eV": 0.65, "mean_phonon_energy_meV": 73, "huang_rhys_factor": 8.8, "classical_barrier_to_nonradiative_capture_eV": 0.82, "emission_peak_if_radiative_eV": 1.46, "emission_width_at_300_K_eV": 0.54}}, "structure": {"cell": {"a": 7.765}, "sites": [["Sr", "8c", 0.25, 0.25, 0.25], ["Co", "4a", 0, 0, 0], ["Ta", "4b", 0.5, 0.5, 0.5], ["O", "24e", 0.2461, 0, 0]], "relaxed_in": "r²SCAN", "starting_structure": "a calculated one from the Open Quantum Materials Database"}, "ground_state": {"method": "r²SCAN", "program": "our DFT code", "energy_above_hull_meV_per_atom": 0, "magnetic_order": "none"}, "notes_on_the_results": {"notes": ["Aligned by the mean electrostatic potential, HSE06's valence-band top lies 1.56 eV below r²SCAN's, and its conduction-band bottom 0.79 eV above r²SCAN's, whose gap is 1.62 eV with the supercell's settings. These values leave out spin–orbit coupling, which narrows the ground state's gap by 0.03 eV. Unless it is said below, a deep level stays put while those edges move, so its depth changes by that edge's shift.", "At a charge of +2, its nearest Co (at first 1.91 Å away) moves about 0.1 Å outwards, and its nearest Ta (at first 1.97 Å away) moves about 0.2 Å outwards. At a charge of +1, with one unpaired electron and 80% of the atoms' spin on one Co, its nearest Co (at first 1.91 Å away) moves about 0.05 Å inwards, and its nearest Ta (at first 1.97 Å away) moves about 0.15 Å outwards. At a charge of 0, its nearest Co (at first 1.91 Å away) moves about 0.2 Å inwards, and its nearest Ta (at first 1.97 Å away) moves about 0.05 Å outwards.", "At a charge of +2 the defect can capture an electron from the conduction-band bottom, which frees 2.11 eV. The atoms then move, by 1.6 amu^½ Å in mass-weighted distance, and give 0.65 eV to phonons, so the emission peaks at 1.46 eV. Of that relaxation, 0.17 eV is the correction for the cell's size, mostly for the ions' polarisation beyond it. The motion and its forces are only those within the cell. By the forces that set off that motion, the phonons' mean energy is 73 meV, and so the Huang–Rhys factor is 8.8. That makes the band 0.51 eV wide at half its height in the cold, and 0.54 eV at 300 K. The two states' parabolas cross 0.82 eV up, which is the classical barrier to capture without light. Any error in HSE06's gap passes into these energies. Stiff modes rule the phonons' mean energy, so the Huang–Rhys factor is a lower bound. In our tests in GaN, this method's emission peaks were 0.15 to 0.9 eV too low.", "No run was made at a negative charge, since the search stops where PBEsol shows no level of the defect's own for more electrons, so such a state isn't ruled out.", "O₂ is taken as no richer than at 1000 K and 1 bar, and all else is at 0 K. With the Fermi level less than 1.32 eV above the valence-band top its energy is below zero, so it would form until it had pushed the Fermi level back.", "The host's Co may turn high-spin beside a defect, which wasn't sought, so lower states may have been missed. HSE06 may make the gap of a non-magnetic compound of Co far too wide, as it does pyrite's by over 1 eV, so levels may lie nearer one edge or both than is given. The edges' error also passes into the formation energies of charged states, and of those with a shallow or localised carrier."]}, "run_times": {"this_property": ["Our DFT code, r²SCAN single point (10 atoms, 5×5×5 k-mesh): 5 s on 4 vCPUs (AMD EPYC).", "Our DFT code, HSE06 single point with band energies (10 atoms, 5×5×5 k-mesh, bands at 1 k-point): 11 s on 16 vCPUs (AMD EPYC).", "Our DFT code, r²SCAN single point with band energies (10 atoms, 6×6×6 k-mesh, bands at 4 k-points): 6 s on 4 vCPUs (AMD EPYC).", "Our DFT code, r²SCAN DFPT Γ-point phonons, permittivity and Born charges with their ground state (10 atoms, 5×5×5 k-mesh, further k-points of its own for the field's response): 27 s on 16 vCPUs (AMD EPYC).", "pydefect, finite-size charge corrections, 8 runs: 2 s each on 4 vCPUs, summing to 16 s.", "Its runs, timed or not, include those on the perfect crystal, and any on an element, but not those behind its hull of competing phases."]}}